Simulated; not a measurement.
{"formula": "AlGeS", "space_group": "R-3m", "property": "Seebeck coefficient against doping and temperature", "of": {"carriers": "holes"}, "method": {"name": "Boltzmann equation at a constant relaxation time, on r²SCAN's bands with spin–orbit coupling and without rVV10", "program": "The DFT code and BoltzTraP2 26.3.1", "known_error": "In our tests on 18 doped crystals with gaps under 1 eV in r²SCAN, it missed 76 measured coefficients by 24 μV/K in the median, and nine in ten by under 100. Our checks add no k-points between the lines that a note describes, so a value can occasionally be off by several times what they show, above all where many bands cross near an edge, as in a supercell."}, "notes": ["The undoped values hang on the gap, and the coefficient above all on the assumption that electrons and holes have the same relaxation time. At 300 K they hold only for a perfect crystal, since a real one's defects can outnumber so few carriers.", "Each mass is that of one parabolic band with as many holes and the same conductivity or Seebeck coefficient. Those are of the holes alone, and count the undoped crystal's own among them.", "While one sign of carrier conducts, the coefficient depends on how the relaxation time changes with energy, and not on its length. The second set of values has scattering in proportion to the density of states, which in doped crystals missed measurements by more, nearly always falling short, and sometimes had the wrong sign.", "Doping only moves the Fermi level in the static crystal's bands, which is crude at 10²¹ per cm³. Phonon drag and polarons are left out, and whether the crystal can be so doped or so heated isn't calculated."], "caution": "Some of these results are doubtful; see the notes after them.", "structure": {"cell": {"a": 3.754, "c": 32.632}, "sites": [["Al", "6c", 0, 0, 0.2442], ["Ge", "6c", 0, 0, 0.3188], ["S", "6c", 0, 0, 0.1177]], "relaxed_in": "r²SCAN+rVV10", "starting_structure": "a calculated one from the Alexandria database"}, "values": {"net_doping_per_cm3": [1e+18, 1e+19, 1e+20, 1e+21], "seebeck_coefficient_microvolt_per_K": {"300 K": [400, 204, 60, null], "600 K": [334, 290, 132, null], "900 K": [54, 235, 182, null]}, "seebeck_coefficient_with_scattering_by_density_of_states_microvolt_per_K": {"300 K": [376, 179, 23, null], "600 K": [400, 247, 79, null], "900 K": [265, 267, 131, null]}, "seebeck_coefficient_by_axis_microvolt_per_K": {"a": {"300 K": [400, 204, 60, null], "600 K": [359, 291, 132, null], "900 K": [96, 253, 183, null]}, "c": {"300 K": [null, null, null, null], "600 K": [-752, null, null, null], "900 K": [-542, -609, null, null]}}, "conductivity_over_relaxation_time_1e18_per_ohm_m_s": {"300 K": [0.1, 0.95, 6.2, null], "600 K": [0.11, 0.75, 6.1, null], "900 K": [0.6, 0.9, 6.0, null]}, "conductivity_over_relaxation_time_by_axis_1e18_per_ohm_m_s": {"a": {"300 K": [0.15, 1.4, 9.4, null], "600 K": [0.16, 1.1, 9.2, null], "900 K": [0.84, 1.3, 9.0, null]}, "c": {"300 K": [null, null, null, null], "600 K": [0.0071, 0.00086, null, null], "900 K": [0.12, 0.054, null, null]}}, "undoped_seebeck_coefficient_microvolt_per_K": {"300 K": 266, "600 K": 66, "900 K": 18}, "undoped_seebeck_coefficient_with_scattering_by_density_of_states_microvolt_per_K": {"300 K": 760, "600 K": 376, "900 K": 258}, "undoped_seebeck_coefficient_by_axis_microvolt_per_K": {"a": {"300 K": 376, "600 K": 128, "900 K": 63}, "c": {"300 K": -1118, "600 K": -682, "900 K": -534}}, "undoped_conductivity_over_relaxation_time_1e18_per_ohm_m_s": {"300 K": 0.00022, "600 K": 0.069, "900 K": 0.59}, "undoped_conductivity_over_relaxation_time_by_axis_1e18_per_ohm_m_s": {"a": {"300 K": 0.00031, "600 K": 0.096, "900 K": 0.81}, "c": {"300 K": 4.9e-05, "600 K": 0.016, "900 K": 0.13}}, "undoped_carriers_of_each_sign_per_cm3": {"300 K": 1500000000000000.0, "600 K": 5.5e+17, "900 K": 5.2e+18}, "fermi_level_below_the_valence_band_top_eV": {"300 K": [-0.07, 0.0, 0.12, null], "600 K": [-0.18, -0.06, 0.1, null], "900 K": [-0.19, -0.13, 0.07, null]}, "conductivity_mass_in_electron_masses": {"300 K": [0.28, 0.3, 0.45, null], "600 K": [0.37, 0.38, 0.46, null], "900 K": [0.42, 0.43, 0.47, null]}, "seebeck_mass_in_electron_masses": {"300 K": [0.48, 0.46, 0.44, null], "600 K": [0.48, 0.48, 0.55, null], "900 K": [0.54, 0.54, 0.6, null]}, "highest_power_factor_over_relaxation_time_1e10_W_per_m_K2_s": {"300 K": 4.7, "600 K": 14, "900 K": 24}, "doping_at_that_power_factor_per_cm3": {"300 K": 3e+20, "600 K": 3e+20, "900 K": 3e+20}, "seebeck_coefficient_at_that_power_factor_microvolt_per_K": {"300 K": 54, "600 K": 90, "900 K": 118}, "with_a_coefficient_of_at_least_100_microvolt_per_K": {"highest_power_factor_over_relaxation_time_1e10_W_per_m_K2_s": {"300 K": 4.1, "600 K": 13}, "doping_at_that_power_factor_per_cm3": {"300 K": 1e+19, "600 K": 2e+20}, "seebeck_coefficient_at_that_power_factor_microvolt_per_K": {"300 K": 173, "600 K": 101}}, "gap_of_these_bands_eV": 0.52}, "ground_state": {"method": "r²SCAN+rVV10", "program": "dft", "energy_above_hull_meV_per_atom": 66, "magnetic_order": "none"}, "notes_on_the_results": {"notes": ["The undoped crystal's own electrons and holes change the coefficient by 10 μV/K or more up to 10¹⁸ per cm³ at 600 K and up to 10¹⁹ at 900 K, and the second set's often at heavier doping and lower temperature too. Those values hang on the gap, and on giving electrons and holes the same relaxation time. r²SCAN usually makes a gap too narrow. HSE06 gives these bands a gap of 0.78 eV.", "The bands have a gap of 0.52 eV, against a gap of 0.61 eV without spin–orbit coupling.", "Within 0.3 eV of their top, the valence bands have maxima at Γ (one valley) and at the zone-boundary point k = (0, 0, 1.5) (one valley, 0.19 eV lower). Here k is in the reciprocal axes of the conventional cell. Valleys with a barrier of under 15 meV between them count as one. Where two bands cross, the interpolation can make the crossing look like a valley.", "The sums count the calculated bands' states within 1.2 eV of the band edges, with BoltzTraP2's limit on the Fermi function's argument (fd._FD_XMAX) set to 60. For the second set, our script finds the mean squared velocity at each energy in bins of 0.005 meV, on up to eight randomly shifted k-meshes.", "BoltzTraP2 interpolated the bands from 564 k-points that symmetry leaves distinct, and misses further points near the edges by about 1 meV. The crystal's lattice planes lie up to 10.9 Å apart, so each k-point near a band edge was put on a line of 12 across the zone, at right angles to those planes. As a check, the sums were repeated with lines of half as many, and with a Fourier series that is smoother from one line to the next, each time with other random shifts. That changes the given tables of Seebeck coefficients and conductivities by 4% or less, with a coefficient's size taken as at least 86 μV/K and at most 500. Any that it changes by over 5%, or doesn't give, is null, as is an axis's coefficient wherever its conductivity is. So is any mass or power factor that rests on one, or itself changes by over 10%, or whose best doping isn't settled.", "A Seebeck coefficient is also null where the Fermi level would lie over 0.5 eV beyond the gap, which wasn't calculated.", "The values without an axis are for grains of all orientations side by side. It can conduct under 5% as well along c as it does at best, so the coefficient there is of little use, and a few carriers of the other sign can set it.", "The highest power factor is sought among the dopings of 10¹⁷ to 10²¹ per cm³ that give the coefficient the carriers' own sign, and leave the Fermi level within 0.5 eV of the gap. At 300 and 600 K its coefficient is under 100 μV/K in size, so the carriers' own conduction of heat would leave a poor thermoelectric.", "The remaining notes are on the crystal's structure and ground state.", "At its size, the gap in r²SCAN+rVV10 is typically 20 to 40% too narrow, by our tests, and can be under half the real one."]}, "run_times": {"this_property": ["r²SCAN single point, 2 runs (6 atoms): 5 s (100 k-points) and 6 s (432 k-points) on 4 vCPUs (AMD EPYC).", "r²SCAN single point with band energies, 4 runs (6 atoms, 169 k-points): from 6 s (bands at 11 k-points) to 10 s (bands at 88 k-points) on 4 vCPUs (AMD EPYC), summing to 30 s.", "r²SCAN+SOC single point with band energies, 3 runs (6 atoms, 169 k-points): from 11 s (bands at 125 k-points) to 13 s (bands at 144 k-points) on 16 vCPUs (Intel Xeon), summing to 36 s.", "r²SCAN+SOC single point with band energies, 2 runs (6 atoms, 169 k-points, bands at 146 k-points): 55 to 74 s each on 4 vCPUs (Intel Xeon).", "BoltzTraP2, band interpolation and Boltzmann transport, 3 runs (6 atoms, 6 bands): from 15 s to 15 s (both of those: 564 irreducible k-points) on 4 vCPUs (Intel Xeon), summing to 45 s.", "BoltzTraP2, band interpolation and search for valleys (6 atoms, 6 bands, 278 irreducible k-points): 5 s on 4 vCPUs (AMD EPYC).", "Together these used 24 vCPU-minutes."]}}